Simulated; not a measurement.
{"formula": "Pd12Au6Sn", "space_group": "R-3", "property": "Mössbauer parameters", "of": {"nucleus": "119Sn"}, "method": {"name": "r²SCAN", "program": "dft", "known_error": "In our tests its isomer shifts missed 27 measured ones by 0.12 mm/s on average, and its splittings were typically a quarter off, and too large for tin(II)."}, "notes": ["The parameters are for atoms at rest. Velocities are for the γ ray of 23.87 keV. The splitting has the sign of eQVzz, for the excited level's tabulated quadrupole moment Q of −132 mb (Stone, IAEA, INDC(NDS)-0833, 2021).", "The isomer shift is against CaSnO₃ or SnO₂, from the density at the nucleus by a straight line that is fitted to the measured shifts of 27 sites. How well it ranks similar crystals hasn't been tested.", "Spin–orbit coupling is left out, which can move the gradients at and beside Au and Sn. In our tests it moved some heavy elements' by next to nothing, and Bi's in Bi₂Se₃ by over half."], "values": {"sites": {"Sn": {"isomer_shift_mm_per_s": 1.41, "quadrupole_splitting_mm_per_s": 0.03, "Vzz_1e21_V_per_m2": -0.42, "asymmetry": 0, "Vzz_axis": "along c"}}}, "structure": {"cell": {"a": 12.295, "c": 6.931}, "sites": [["Pd", "18f", 0.0176, 0.1391, 0.6683], ["Pd", "18f", 0.072, 0.5617, 0.6663], ["Au", "18f", 0.0339, 0.2791, 0.3341], ["Sn", "3a", 0, 0, 0]], "relaxed_in": "r²SCAN", "starting_structure": "a calculated one from the Alexandria database"}, "ground_state": {"method": "r²SCAN", "program": "dft", "energy_above_hull_meV_per_atom": 3, "magnetic_order": "none"}, "notes_on_the_results": {"notes": ["By Löwdin's projections, Sn's valence shell holds 1.31 s and 2.53 p electrons, of which the p orbital along the axis of Vzz holds 0.85 electrons, and the two across it 0.84 each on average. These counts move charge from anions to cations, so they compare only between sites with like neighbours, and to about 0.03 electron. In our tests an imbalance of under 0.2 electron followed the gradient poorly. In a few test crystals an s electron was worth about +3.6 mm/s of shift, and a p electron −0.4."]}, "run_times": {"this_property": ["r²SCAN single point with electric field gradients, 2 runs (19 atoms): 24 s (7×7×7 k-mesh) and 53 s (9×9×9 k-mesh) on 16 vCPUs (Intel Xeon).", "r²SCAN single point (19 atoms, 7×7×7 k-mesh): 43 s on 16 vCPUs (Intel Xeon).", "Together these used 32 vCPU-minutes."]}}